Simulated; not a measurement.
{"formula": "MoCo2Ru", "space_group": "Pmm2", "property": "plasma frequency and Fermi velocity", "method": {"name": "r²SCAN", "program": "The DFT code and BoltzTraP2 26.3.1", "known_error": "In our tests on 28 metals, its plasma frequencies missed the measured ones by 13% in the median and were mostly too high, most of all in the magnets Fe and FeSn, at 1.7 and 2.6 times the measured."}, "notes": ["BoltzTraP2 interpolated the bands from 882 irreducible k-points. The sums over the Fermi surface are at 300 K, without spin–orbit coupling. The plasma frequency is Drude's, unscreened. All electrons are taken to have one mean free path λ, which isn't calculated. Correlations that make electrons heavier are left out.", "These are the figures of the magnetic order that is given, and can change much with that order.", "The remaining notes are on the crystal's structure and ground state.", "r²SCAN puts the magnetic metals Cr, Fe and Co too low in energy beside many of their compounds, so one that has been made can seem unstable, most of all where that element is among its competing phases.", "r²SCAN can give a metal moments that are too large, or that the real one lacks, and can choose the wrong order."], "structure": {"cell": {"a": 2.678, "b": 4.192, "c": 4.465}, "sites": [["Mo", "1a", 0, 0, 0], ["Co", "1c", 0.5, 0, 0.4989], ["Co", "1d", 0.5, 0.5, 0.1673], ["Ru", "1b", 0, 0.5, 0.6463]], "relaxed_in": "r²SCAN", "starting_structure": "a calculated one from the Alexandria database"}, "values": {"plasma_frequency_eV": 3.71, "rms_fermi_velocity_1e5_m_per_s": 2.93, "resistivity_times_mean_free_path_1e-16_ohm_m2": 11.5, "lowest_plasma_frequency_eV": 3.48, "highest_plasma_frequency_eV": 3.95, "resistivity_times_mean_free_path_along_best_axis_1e-16_ohm_m2": 9.94, "resistivity_times_mean_free_path_along_worst_axis_1e-16_ohm_m2": 13.4}, "ground_state": {"method": "r²SCAN", "program": "dft", "energy_above_hull_meV_per_atom": 138, "magnetic_order": "antiferromagnetic"}, "notes_on_the_results": {"notes": ["The plasma frequency is 3.95 eV along b, 3.69 along a and 3.48 along c, with a root mean square of 3.71. On their own k-mesh, these sums have 0.77 states per eV and atom at the Fermi level.", "The resistivity times λ is 9.94 × 10⁻¹⁶ Ω m² along b, 11.6 along a and 13.4 along c, with a harmonic mean of 11.5."]}, "run_times": {"this_property": ["r²SCAN single point with band energies, 6 runs (8 atoms, 864 k-points, spin-polarised): from 36 s (bands at 140 k-points) to 2.0 min (bands at 320 k-points) on 16 vCPUs (Intel Xeon), summing to 7.3 min.", "BoltzTraP2, band interpolation and Boltzmann transport, 3 runs (8 atoms, 14 bands): from 5 s (140 irreducible k-points) to 10 s (882 irreducible k-points) on 4 vCPUs, summing to 21 s.", "Together these used 2.0 vCPU-hours."]}}